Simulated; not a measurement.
{"formula": "Cr5FeIr6", "space_group": "Immm", "property": "magnetic ground state among collinear orders", "method": {"name": "r²SCAN", "program": "dft", "known_error": "On metals of V to Ni other than oxides and halides in our tests, it told rightly whether a magnet has a net moment or is an antiferromagnet in 82 of 96, made strong magnets' net moments 14% too large on average, and gave moments to 13 of 22 that have no magnetic order. Its competing phases and elements may have used any of our builds. Put on one zero, their energies agreed within 0.13 meV per atom in nine of ten, but about one magnetic run in fifty ended in another state."}, "notes": ["The moments are spins alone, and a site's is that within a sphere whose radius is about 0.4 of its atom's shortest bond.", "A label such as Cr1 counts that element's sites, in the structure's order.", "The values with spin–orbit coupling rest on a further run, with no atom moved and the spins started along c. All the others leave it out.", "Plain r²SCAN's moments in the antiferromagnetic metals that we tested were about right where the measured ones are large, but 1 to 2 μB too high where those are about 2 μB or less. Plain r²SCAN also gives moments, small or large, to many metals that have no magnetic order.", "r²SCAN's large moments on Cr made several metals' volumes over 5% too large in our tests."], "caution": "Some of these results are doubtful; see the notes after them.", "structure": {"cell": {"a": 3.83, "b": 7.341, "c": 11.519}, "sites": [["Cr", "2a", 0, 0, 0], ["Cr", "4i", 0, 0, 0.3295], ["Cr", "4j", 0.5, 0, 0.1637], ["Fe", "2d", 0.5, 0, 0.5], ["Ir", "4h", 0, 0.2441, 0.5], ["Ir", "8l", 0, 0.2532, 0.1656]], "relaxed_in": "r²SCAN", "starting_structure": "a calculated one from the Alexandria database"}, "values": {"magnetic_order": "antiferromagnetic", "kind_of_order_is_decided_in_this_method": true, "net_moment_μB_per_formula_unit": 0.0, "site_moments_μB": {"Cr1": [2.63, -2.63], "Cr2": [2.53, -2.53], "Cr3": [2.61, -2.61], "Fe": [3.04, -3.04], "Ir1": [0.11, -0.11], "Ir2": [0.06, -0.06]}, "with_spin_orbit": {"sizes_of_spin_moments_μB": {"Cr": 2.58, "Fe": 3.03}}, "without_it_on_the_same_k_points": {"sizes_of_spin_moments_μB": {"Cr": 2.59, "Fe": 3.05}}, "list_of_orders": [{"order": "the ground state's order (spins opposed in all of the Cr1–Cr3 pairs at 2.69 Å, all of the Cr2–Cr3 pairs at 2.71 Å, all of the Cr2–Fe pairs at 2.74 Å and none of the Cr1–Fe pairs at 3.67 Å)", "energy_meV_per_magnetic_atom": -339}, {"order": "spins opposed in all of the Cr1–Cr3 pairs at 2.69 Å, none of the Cr2–Cr3 pairs at 2.71 Å, all of the Cr2–Fe pairs at 2.74 Å and none of the Cr1–Fe pairs at 3.67 Å", "energy_meV_per_magnetic_atom": -252}, {"order": "spins opposed in all of the Cr1–Cr3 pairs at 2.69 Å, all of the Cr2–Cr3 pairs at 2.71 Å, all of the Cr2–Fe pairs at 2.74 Å and all of the Cr1–Fe pairs at 3.67 Å", "energy_meV_per_magnetic_atom": -194}, {"order": "Cr opposed to Fe (spins opposed in none of the Cr1–Cr3 pairs at 2.69 Å, none of the Cr2–Cr3 pairs at 2.71 Å, all of the Cr2–Fe pairs at 2.74 Å and all of the Cr1–Fe pairs at 3.67 Å)", "energy_meV_per_magnetic_atom": -122}, {"order": "parallel spins", "energy_meV_per_magnetic_atom": 0}]}, "ground_state": {"method": "r²SCAN", "program": "dft", "energy_above_hull_meV_per_atom": 0}, "notes_on_the_results": {"notes": ["By their coarse meshes of k-points, the list's energies can be several meV off.", "Spins are opposed in all of the Cr1–Cr3 pairs at 2.69 Å and in all of the Cr2–Cr3 pairs at 2.71 Å. The spins form alternating (100) layers, 1.9 Å apart.", "This is the lowest state found from 50 collinear starts. The list's distances and energies, per Cr or Fe atom, are from rougher runs with fewer k-points, on one structure close to the final one. With the two compared states relaxed and with the full k-points, this state lies 296 meV per Cr or Fe atom below parallel spins. The list leaves out further states, from −185 up."]}}